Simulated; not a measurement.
{"formula": "LiClO4", "space_group": "Pnma", "property": "relaxed structure and ground state", "method": {"name": "optB86b-vdW", "program": "VASP 6.6.1", "in_general": "The crystal is relaxed with density functional theory in VASP, a plane-wave PAW code, using optB86b-vdW, a nonlocal van der Waals functional, with spin. DFT starts from a learned potential's guess (PET-MAD or PET-OMat) where that lies near the starting structure, and from the starting structure too where the guess goes far. A few collinear magnetic orders are tried wherever a moment survives, and the relaxation keeps the starting symmetry unless such an order lowers it. All this is at 0 K, for perfectly ordered crystals, without zero-point energy, spin–orbit coupling or a Hubbard U. VASP gives the energies, forces and stresses, and our own optimiser moves the atoms and the cell, with the stress corrected for the finite cutoff."}, "structure": {"cell": {"a": 8.695, "b": 6.767, "c": 4.827}, "sites": [["Li", "4a", 0, 0, 0], ["Cl", "4c", 0.1829, 0.25, 0.4682], ["O", "4c", 0.1333, 0.25, 0.7581], ["O", "4c", 0.3527, 0.25, 0.4527], ["O", "8d", 0.1272, 0.0719, 0.3325]], "relaxed_in": "optB86b-vdW", "starting_structure": "a measured one from the Crystallography Open Database", "before_relaxation": {"space_group": "Pnma", "cell": {"a": 8.657, "b": 6.913, "c": 4.832}, "sites": [["Li", "4a", 0, 0, 0], ["Cl", "4c", 0.1826, 0.25, 0.4581], ["O", "4c", 0.129, 0.25, 0.7395], ["O", "4c", 0.3499, 0.25, 0.4533], ["O", "8d", 0.1291, 0.0793, 0.3211]]}}, "values": {"volume_Å3_per_atom": 11.83, "density_g_per_cm3": 2.49, "formation_energy_eV_per_atom": -0.66, "band_gap_eV": 5.86, "least_direct_gap_eV": 5.92, "magnetic_order": "none"}, "measured": ["Measured at an unlisted temperature: a = 8.657 Å, b = 6.913 Å and c = 4.832 Å (Wickleder, Zeitschrift für anorganische und allgemeine Chemie 629, 1466, 2003; COD 1536552). The relaxed volume is 1.8% smaller. In the measured cell, the relaxed fractional coordinates put every atom within 0.10 Å of its measured place."], "notes_on_the_results": {"notes": ["Relaxed LiClO₄: space group Pnma, 24 atoms in the primitive cell, 11.83 Å³ per atom, 2.49 g/cm³", "Neighbours: Li has 6 O (2 at 2.01, 2 at 2.13 and 2 at 2.36 Å) [LiO₆ octahedron, uneven bonds, angles 77 to 103°]. Cl has 4 O (2 at 1.45, 1 at 1.46 and 1 at 1.48 Å). O1 has 1 Cl at 1.46 Å and 2 Li at 2.36 Å. O2 has 1 Cl at 1.48 Å and 2 Li at 2.13 Å. O3 has 1 Cl at 1.45 Å and 1 Li at 2.01 Å. The shortest Li–Li distance is 3.38 Å.", "Formation energy: −0.660 eV per atom, from bcc Li (space group Im-3m), Cl₂ molecules and O₂ molecules.", "Magnetism: no moments survive from a start with parallel spins.", "Band gap (optB86b-vdW): 5.86 eV, indirect, from the zone-boundary point k = (0, 0.5, 0) to Γ. The least direct gap is 5.92 eV, at Γ. Here k is in the reciprocal axes of the conventional cell."]}, "run_times": {"this_calculation": ["The learned potential PET-MAD, first guess at the structure, which DFT may not use (24 atoms): 15 s on 4 vCPUs (AMD EPYC).", "VASP, optB86b-vdW single point, 2 runs (24 atoms): 71 s (24 k-points, spin-polarised, light settings) and 77 s (72 k-points) on 32 vCPUs (AMD EPYC).", "The learned potential PET-OMat, finite-difference Hessian to precondition DFT's relaxation (24 atoms): 14 s on 4 vCPUs (AMD EPYC).", "VASP, optB86b-vdW relaxation (24 atoms, 24 k-points, 3 steps): 1.9 min on 32 vCPUs (Intel Xeon).", "VASP, optB86b-vdW single point with band energies (24 atoms, 36 k-points, bands at 85 k-points): 2.5 min on 32 vCPUs (AMD EPYC).", "Together these used 3.7 vCPU-hours."]}}